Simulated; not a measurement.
{"formula": "FeNiRh2", "space_group": "P4/mmm", "property": "optical response and colour of a metal", "method": {"name": "r²SCAN", "program": "dft", "known_error": "In our tests on 21 metals, its reflectance near 633 nm missed the measured one by 4 percentage points in the median, but by 19 to 28 in copper, TiN and AuAl₂, and in an earlier test by 38 in VN."}, "notes": ["The spectrum is that of independent particles, without local fields or spin–orbit coupling. The free electrons' damping isn't calculated, but taken as 0.1 eV. The transitions between bands are smeared by 0.1 eV, and their lifetimes, which would smooth peaks and dips, are left out.", "A reflectance is a flat surface's at normal incidence, and the colour is that of its mirror reflection in daylight. They and ε are means over polarisations. The film is free-standing and has that mean ε, and the sunlight is AM1.5G. The sphere is far smaller than the wavelength, and a value for a range is a mean over photon energy.", "These are the figures of the magnetic order that is given, and can change much with that order. The plasma energy and colour can be far off if the moments are false.", "The lowest plasmon is taken as the first energy at which ε₁ rises through zero with an ε₂ under 2, or under 5 if that zero is sharp. The strongest peak of energy loss can lie far higher. Over 8 eV ε₁ often grazes zero, so the plasmon can be many eV wide, and another zero could have counted. Its energy hasn't been tested against measurement.", "The remaining notes are on the crystal's structure and ground state.", "r²SCAN puts the magnetic metals Cr, Fe and Co too low in energy beside many of their compounds, so one that has been made can seem unstable, most of all where that element is among its competing phases.", "r²SCAN can give a metal moments that are too large, or that the real one lacks, and can choose the wrong order."], "caution": "The crystal's structure or ground state is in some doubt; see the notes after the results.", "structure": {"cell": {"a": 3.776, "c": 3.585}, "sites": [["Fe", "1a", 0, 0, 0], ["Ni", "1c", 0.5, 0.5, 0], ["Rh", "2e", 0, 0.5, 0.5]], "relaxed_in": "r²SCAN", "starting_structure": "a calculated one from the Alexandria database"}, "values": {"unscreened_plasma_energy_of_free_electrons_eV": 6.23, "least_unscreened_plasma_energy_over_polarisations_eV": 5.88, "polarisation_of_plasmon_and_onset": "none, as they are those of the mean ε", "lowest_plasmon_eV": 23.2, "interband_onset_eV": null, "reflectance_percent": {"450 nm": 68, "550 nm": 70, "633 nm": 69, "650 nm": 69}, "permittivity_at_633_nm": {"ε1": -12, "ε2": 36}, "interband_ε2": {"0.5 eV": 58, "0.75 eV": 43, "1 eV": 46, "1.25 eV": 43, "1.5 eV": 42, "2 eV": 35, "3 eV": 16, "5 eV": 5.9}, "plasmonic_quality_−ε1/ε2_at_633_nm": 0.32, "colour_CIELAB": {"L*": 87, "a*": 0, "b*": 1, "C*": 1}, "sunlight_absorbed_by_an_opaque_piece_percent": 30, "daylight_through_a_10_nm_film_percent": 13, "width_of_hyperbolic_range_eV": 0.0, "absorption_of_a_small_sphere_in_water_um2_per_um3": {"400 to 700 nm": 9.6, "700 to 1350 nm": 3.2}, "mean_interband_ε2_from_800_to_2500_nm": 45}, "ground_state": {"method": "r²SCAN", "program": "dft", "energy_above_hull_meV_per_atom": 36, "magnetic_order": "ferromagnetic"}, "notes_on_the_results": {"notes": ["The free electrons' plasma energy is 6.23 eV (6.4 across c and 5.9 along c). The mean ε₁ first rises through zero at 8.49 eV, but with an ε₂ of 2.1 that is too damped to count as a plasmon. With such a loss a zero counts only if its width is under a fifth of its energy, and this one's width is 3.90 eV. The lowest zero that is sharp, or has little loss, is the plasmon at 23.20 eV.", "The mean ε₂ of the transitions between bands is already over 1 at 0.3 eV, the lowest energy that is looked at, so no onset is given. A clear window, in which it stays under 1 just above the plasmon, is looked for only where the plasmon lies under 5 eV.", "At 633 nm, depending on the polarisation, it reflects 70% across c and 65% along c, a contrast of 5 points.", "The absorption of a small sphere of it in water has no strong, clear peak between 0.5 and 5 eV, but rises to 87 μm² per μm³ by 5 eV. The sphere's plasmon needs ε₁ near −3.5 and a small ε₂.", "The remaining notes are on the crystal's structure and ground state.", "The ground state leaves out spin–orbit coupling, which is strong on Rh, and can change or remove the moments, and with them the order and any gap."]}, "run_times": {"this_property": ["r²SCAN single point with independent-particle optics (4 atoms, 4,056 k-points, 2,028-point k-mesh for the optics, 75 bands, k·p interpolation between the k-points, spin-polarised): 2.0 min on 4 vCPUs (AMD EPYC)."]}}